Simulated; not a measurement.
{"film": "amorphous In–Ga oxide (In:Ga = 3:1)", "defect": "an oxygen vacancy", "method": "Plane-wave PAW DFT in VASP 6.6.1, with the potentials In_d, Ga_d_GW, Zn, O and H, at 450 eV, in a periodic amorphous cell of about 72 metal atoms, made self-consistent at the one k-point (¼, ¼, ¼). Each run begins with a rough one in PBEsol, which in a charged cell gives a BRMIX warning, as it starts from neutral atoms. Every run is a single point at a structure that r²SCAN relaxed in our DFT code, in a cell that a learned potential had quenched. A defect's structure is a minimum from a search about one site. It needn't be the lowest there, nor its charge the stable one. The cell has one defect for about 100 O, and a uniform background cancels any charge. Its O are matched to the perfect film's by the least movement, which also names any vacant site, and a distance from the defect is from the nearest of that site and its H. r²SCAN and LAK are meta-GGAs, and HSE06 is a screened hybrid. A quadrupole coupling, as NMR sees it, is C_Q = eQV_zz/h, where V_zz is the largest principal value in size of the electric field gradient at the nucleus, with the atoms at rest and no spin. η is that tensor's asymmetry, from 0 to 1, and near 1 the sign of C_Q means little. Q is 2.85783 for ²H, −25.58 for ¹⁷O, 772 for ¹¹⁵In, 107 for ⁷¹Ga and 122 for ⁶⁷Zn, in mb (Pyykkö, Mol. Phys. 116, 1328, 2018), the last good to 8%. The cores are frozen, so their polarisation is left out. The atoms described are any H, any hydroxyl's O, the nearest metal to any H on metal and, where electrons are trapped, the nearby metal or pair of metals whose spheres gain most s electrons in r²SCAN. Beside an H, those must also match the metals that hold the electrons in our DFT code. If that leaves no O or no metal, the most changed one is added, which is that within 4 Å whose 1s level the defect moves most, up or down. In, Ga and Zn count as bonded to O within 2.65, 2.35 and 2.5 Å, and to H within 2.45, 2.2 and 2.25, and H to O within 1.3.", "film's_making": "The film is modelled by 8 cubic, periodic and stoichiometric cells of 180 atoms, with no surface and no hydrogen of their own. A learned potential cooled each from a melt, at 10 K/ps from 1,900 to 700 K, at no pressure. r²SCAN relaxed the cells to zero pressure, though a cube keeps a shear stress of about 1 GPa, and aged them: it put a vacancy (neutral, and +2) or a proton at each O, or a hydride beside each metal atom, relaxed, undid that and relaxed again, and kept any form that was over 0.04 eV lower with no O–O or metal–metal bond. A wider search can still find lower ones. A sputtered or ALD film isn't made so, and its structure may differ.", "known_errors": "Against PySCF's r²SCAN with all electrons in 11 small molecules, the gradients at In, Ga and Zn were on average 10 to 12% too small with the usual potentials, and 2 to 4% with semicore ones, which free the next s and p shells. With either they were about 4% too small at O, and 3% too large at H. In four cells of amorphous InGaZnO₄, semicore potentials raised In's by 10%, Ga's by 9% and Zn's by 4%. No value here is corrected for that. In five defects' cells with the usual potentials, a cutoff of 600 eV or four k-points moved an element's in r²SCAN by under 1% on average. No larger cell was tried, and no second code has repeated a film.", "lab_check": "Against seven measured couplings of Zn, Ga and O in crystalline oxides and hydroxides, r²SCAN's median miss was 20%, which misses our bar of 15%, LAK's 20% and HSE06's 18%. r²SCAN's were 20 to 26% too small at three Ga, 43% at the one Zn, and up to 17% too large at three O. With semicore potentials, which we tried afterwards, its median miss was 18%. We found none at In or H, or in a film.", "series": "Quadrupole couplings: oxygen vacancies in amorphous In–Ga oxide (In:Ga = 3:1)", "cell": {"name": "cell 6, site 151", "atoms_with_no_defect": "In54 Ga18 O108", "side_Å": 13.28, "film's_density_g/cm³": 6.51}, "charge": "+2", "metals_about_the_vacant_site_in_the_perfect_film": "In2Ga", "atoms_within_4_Å_of_the_defect_or_described_below,_by_their_numbers_in_this_cell,_xyz_in_Å": "the vacant site: 0.00 0.00 0.00; O 155: -0.99 -1.51 1.23; In 33: -0.73 0.55 2.07; Ga 58: 0.39 -2.23 -0.15; O 114: 0.33 2.07 1.10; In 30: -1.16 0.99 -1.85; O 80: 0.60 2.02 -1.75; O 84: 1.79 -1.96 1.00; O 120: -1.26 -2.40 -1.21; O 79: -3.00 0.07 -1.06; Ga 61: 1.60 2.77 -0.33; O 107: 1.50 -2.36 -1.85; O 148: -0.31 -0.34 -3.32; O 100: 1.46 0.68 2.97; In 16: -2.92 -1.79 0.03; In 9: 2.91 -0.44 1.87; O 76: -2.64 1.36 1.82; O 159: -2.05 2.81 -0.84; Ga 70: 1.54 2.57 2.52; O 158: -1.23 -0.64 3.75; Ga 62: -1.21 -2.32 3.02", "about_this_form": ["The perfect film here is a lower form of the cell, to which the search for this defect led.", "The film doesn't go back once this defect is undone, so its changes include a lasting rearrangement."], "nuclei": [{"nucleus": "¹⁷O of atom 155", "is": "the most changed O within 4 Å", "neighbours_(and_how_many_O_each_metal_has)": "Ga at 1.98 Å (4 O), Ga at 2.08 Å (5 O), In at 2.24 Å (5 O), In at 2.29 Å (5 O)", "from_the_defect_Å": 2.19, "in_the_perfect_film": "Ga at 1.86 Å (4 O), Ga at 2.09 Å (6 O), In at 2.19 Å (6 O), In at 2.40 Å (6 O)", "moved_from_there_Å": 0.45, "in_the_perfect_film_in_r²SCAN": {"C_Q_MHz": -2.24, "η": 0.78}, "C_Q_MHz": {"r²SCAN": -2.48, "LAK": -2.52, "HSE06": -2.43}, "η": {"r²SCAN": 0.7, "LAK": 0.65, "HSE06": 0.75}}, {"nucleus": "¹¹⁵In of atom 30", "is": "the most changed metal within 4 Å", "neighbours": "O at 2.04, 2.15, 2.17, 2.21 and 2.27 Å; nearest metal Ga at 2.97 Å", "from_the_defect_Å": 2.4, "in_the_perfect_film": "O at 2.09, 2.11, 2.18, 2.31, 2.31 and 2.40 Å; nearest metal Ga at 3.14 Å", "moved_from_there_Å": 0.32, "in_the_perfect_film_in_r²SCAN": {"C_Q_MHz": -87, "η": 0.27}, "C_Q_MHz": {"r²SCAN": 347, "LAK": 341, "HSE06": 366}, "η": {"r²SCAN": 0.57, "LAK": 0.57, "HSE06": 0.57}}], "other_atoms_within_4_Å": {"columns": "the atom (and its neighbours), its distance from the defect in Å, C_Q in MHz in the perfect film in r²SCAN, the same here in r²SCAN, LAK and HSE06, and η here in r²SCAN", "rows": ["In 33 (5 O, was 6 O) 2.26 182 313 309 330 0.68", "Ga 58 (5 O, was 6 O) 2.27 21.3 -22.9 -23.2 -24.0 0.63", "O 114 (InGa2, was In2Ga) 2.36 3.81 5.64 5.31 5.83 0.56", "O 80 (In2Ga) 2.74 5.71 5.92 5.60 6.11 0.37", "O 84 (In2Ga) 2.84 4.99 6.10 5.70 6.35 0.34", "O 120 (In3Ga) 2.97 -2.88 -2.86 -2.78 -2.93 0.68", "O 79 (In3Ga) 3.18 1.56 1.84 1.79 1.91 0.61", "Ga 61 (5 O, was 4 O) 3.21 17.8 -9.0 -9.1 -9.4 0.68", "O 107 (In3Ga) 3.35 -2.59 -2.90 -2.80 -2.95 0.75", "O 148 (In2Ga) 3.35 5.50 5.24 4.89 5.50 0.14", "O 100 (In2Ga2) 3.38 2.85 2.00 1.95 2.05 0.68", "In 16 (5 O, was 6 O) 3.42 212 -252 -251 -266 0.38", "In 9 (5 O) 3.48 159 -143 -141 -153 0.68", "O 76 (In3, was In4) 3.48 -1.85 4.36 3.96 4.66 0.79", "O 159 (In4) 3.58 -2.25 1.97 -1.84 2.04 0.98", "Ga 70 (5 O) 3.92 -19.3 10.2 10.2 10.6 0.90", "O 158 (In2Ga) 4.00 5.46 5.27 4.91 5.54 0.40", "Ga 62 (4 O) 4.00 -11.4 20.6 20.7 21.4 0.68"]}, "run_times": ["r²SCAN ground state, with core levels and field gradients, in VASP, 2 runs (179 to 180 atoms): 493 to 709 s each on 16 vCPUs (AMD EPYC, Intel Xeon).", "LAK ground state, with core levels and field gradients, in VASP (179 atoms): 802 s on 16 vCPUs (Intel Xeon).", "HSE06 ground state, with core levels and field gradients, in VASP (179 atoms): 3,277 s on 16 vCPUs (AMD EPYC)."]}